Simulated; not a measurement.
{"property": "binding of a point defect to a dislocation", "host": "SiC", "host_structure": "zinc-blende", "dislocation": "Lomer edge dislocation", "burgers_vector": "1/2⟨110⟩, 3.08 Å long", "line": "⟨110⟩", "glide_plane": "{001}", "core": "C core", "form": "5/7 ring (rings as seen along the line)", "defect": "Ti in place of Si", "series": ["Substitutes for Si, and its vacancy, at the Lomer edge dislocation (C core) in 3C-SiC, by defect", "Ti in place of Si at the dislocations of 3C-SiC, by dislocation"], "definition": "The defect's energy in the perfect crystal less that at its best place found at the core, each over the same cell without it, so that a positive value means attraction. The defect is defined by the atoms added and removed, and may take any shape. The main value has the Fermi level at the middle of each method's own gap, and on each side the charge that HSE06 makes stable there, among those found. The cores' own bands keep their filling.", "cell": "A periodic cell of 560 atoms, 12.3 Å long along the line, has two straight dislocations of opposite sign. Each lies 15 Å from the nearest other, and the cell was strained to cancel its mean stress, except along the line. The two cores are chemically unlike. One dislocation takes the defect.", "method": "Plane-wave PAW DFT in our DFT code, at 0 K, with no vibrations or spin–orbit coupling. Every run has a cutoff of 330 eV (the middle of its fade, and below the program's default for many elements) and Gaussian smearing of 0.01 eV. r²SCAN relaxed the structures, at its own lattice. The values in HSE06 and a dielectric-dependent r²SCAN hybrid (15.3% exact exchange, which is 1/ε∞ in r²SCAN) are single points on those. Each supercell's energy follows our DFT code's search for lower electronic states, magnetic ones included. The reference is a perfect supercell of 576 atoms with the same length along the line. Forces are under 0.02 eV/Å, at the k-point (¼, ¼, ¼). Charged cells have Kumagai and Oba's correction, with r²SCAN's static permittivity (a mean of 9.8), and the two cells are aligned by the potential at the atoms farthest from the cores. A charge counts only where our own test finds its carriers bound to the defect, and not spread through the cell or along a core. A carrier that only a hybrid's own relaxation would trap is missed.", "search": "At the core the learned potential PET-MAD made 55 relaxations, from unlike sites and from random leaps. At each charge of the main search another learned potential relaxed 32 starts. DFT relaxed 12 structures: the lowest of those and some sites picked for their strain or bonding, and at other charges its own lowest and some with a bond opened. The perfect crystal was searched likewise, with 3 in DFT.", "known_errors": "This kind of calculation missed its small check against measurements. In Si, r²SCAN binds neutral O 44% and neutral B 90% more strongly than measured, and neutral Au 53% more weakly, though measurements average over sites. A weaker check of sites, mostly against images of nitride alloys, passed with 9 of 10: in eight cases in GaN, AlN and diamond (four from one experiment) r²SCAN puts the solute on the observed side of the core, as its size alone would, and in GaN it picks the dislocation that gathers more Al, but not the one that gathers more Mg. Binding energies in other hosts, and the charge levels, are unchecked. In 15 repeats, a cell with 1.8 times the atoms changed r²SCAN's binding by 0.025 eV (3%) on average, and by up to 0.08 eV (20%) for a charged dopant in GaAs. In 5, a longer line changed it by 0.016 eV (1%) on average. In 29 random cases, two searches from different seeds, one twice as wide and neither with exchanges of atoms, gave main values within 0.05 eV in 25. For a vacancy and an interstitial in SiC they differed by 0.6 and 0.7 eV (19 and 66%). In 6 cases the energy at some charge differed by over 0.1 eV, so the other charges and the levels are less sure. On 67 bindings in 14 semiconductors, r²SCAN in VASP differed by 0.024 eV (2%) on average, and at most by 0.18 eV (43%), for Cu in InP. That leaves out five in which VASP ended in another spin state, and those in which it gave no value. In 58 tests of r²SCAN, PBEsol and RPBE on small cells, these settings gave forces within 0.5% of those at 600 eV with the default cores.", "doubts": ["Some of these results are doubtful; see the notes after them."], "charge": {"at_the_core": 0, "in_the_perfect_crystal": 0}, "binding_energy_eV": {"r²SCAN": 1.31, "HSE06": 1.3, "dielectric-dependent r²SCAN hybrid": 1.34}, "by_charge": {"+2": {"r²SCAN at the core": "leaves holes in a band", "r²SCAN in the perfect crystal": "leaves holes in a band"}, "0": {"r²SCAN at the core": "4 C at 2.04–2.17 Å, 0.0 μB", "r²SCAN in the perfect crystal": "4 C at 2.00 Å, 0.0 μB", "binding_eV": {"r²SCAN": 1.31, "HSE06": 1.3}}, "−2": {"r²SCAN at the core": "leaves electrons in a band", "r²SCAN in the perfect crystal": "leaves electrons in a band"}}, "charge_levels": {"about": "Transitions between the charges that count, in eV above the perfect crystal's valence edge, so with no shallow, hydrogen-like ones. HSE06 has only the charges that r²SCAN makes stable in or near its gap, at the core or in the crystal. The core's are given only within the window in which the clean core stays neutral, as judged by the clean array's bands and by opening a bond to trap two carriers.", "r²SCAN": {"crystal's_gap": 1.72, "in_the_perfect_crystal": "none found", "window": [0.34, 1.66], "at_the_core": "none found", "binding_eV_with_the_Fermi_level_at_the_window's_ends": [1.31, 1.31]}, "HSE06": {"crystal's_gap": 2.23, "in_the_perfect_crystal": "none found", "window": [0.34, 2.18], "at_the_core": "none found", "binding_eV_with_the_Fermi_level_at_the_window's_ends": [1.3, 1.3]}}, "structures_in_r²SCAN": {"about": "Of the main states. Atoms are given in Å from the guest, with z along the line, and at the core y normal to {001}. The crystal's nearest neighbours are 1.89 Å apart. A Löwdin charge depends on its basis, and suits only a comparison of the two places.", "clean_core": {"period_ang": 3.08, "in_6.16_ang_of_line": {"rings_of_3_4_5_or_7_atoms": {"5": 4, "7": 4}, "atoms_without_their_four_usual_neighbours": {"C bonded to 1 C and 3 Si": 4}}, "shortest_and_longest_bonds_ang": {"Si–C": [1.79, 2.07], "C–C": [1.64, 1.64]}, "least_and_greatest_bond_angle_deg": [92, 129]}, "at_the_core": {"ang_from_the_core's_middle": 3.1, "side": "away from the extra half-plane (stretched)", "clean_site's_Voronoi_volume_percent_over_the_crystal's": 19.8, "clean_site's_neighbours": {"C": 4}, "electron's_potential_energy_at_the_clean_site_over_the_far_atoms'_eV": -0.91, "nearest_atoms": "4 C at 2.04–2.17 Å", "ang_off_its_site": 0.09, "host_atoms_that_moved_over_0.3_bonds": 0, "Lowdin_charge_e": 1.24, "moment_added_to_the_cell_muB": 0.0, "atoms": ["Ti 0.00 0.00 0.00", "C 0.00 -1.31 -1.57", "C 0.00 -1.31 1.57", "C -1.90 1.03 0.00", "C 1.90 1.03 0.00", "Si 0.00 -0.08 -3.08", "Si 0.00 -0.08 3.08", "Si -1.59 -2.45 -1.54", "Si -1.59 -2.45 1.54", "Si 1.59 -2.45 -1.54", "Si 1.59 -2.45 1.54", "Si -2.04 2.11 -1.54", "Si 2.04 2.11 -1.54", "Si -2.04 2.11 1.54", "Si 2.04 2.11 1.54", "Si -3.33 -0.21 0.00", "Si 3.33 -0.21 0.00"]}, "in_the_perfect_crystal": {"nearest_atoms": "4 C at 2.00 Å", "ang_off_its_site": 0.0, "host_atoms_that_moved_over_0.3_bonds": 0, "Lowdin_charge_e": 1.16, "moment_added_to_the_cell_muB": 0.0, "relaxation_volume_from_the_cell's_pressure_ang3": 5.3, "atoms": ["Ti 0.00 0.00 0.00", "C 0.95 -0.67 -1.63", "C 0.95 -0.67 1.63", "C -1.89 -0.67 0.00", "C 0.00 2.00 0.00", "Si 0.00 0.00 3.10", "Si 0.00 0.00 -3.10", "Si -2.69 0.00 1.55", "Si -0.89 2.53 1.55", "Si -2.69 0.00 -1.55", "Si -0.89 2.54 -1.55", "Si -1.79 -2.53 0.00", "Si 1.79 2.53 0.00", "Si 0.90 -2.53 1.55", "Si 2.69 0.00 1.55", "Si 0.90 -2.53 -1.55", "Si 2.69 0.00 -1.55"]}}, "notes_on_the_results": {"doubts": ["So whatever happens over about 5 Å from a core may owe more to the cell than to a lone dislocation."]}, "run_times": ["r²SCAN relaxation of the host alone in the dipole's cell, with a search for lower electronic states, in our DFT code (560 atoms): 261 s on 16 vCPUs (AMD EPYC).", "a search of a defect's sites and shapes, with the learned potential PET-MAD, 2 runs (560 to 576 atoms): 184 to 284 s each on 16 vCPUs (AMD EPYC, Intel Xeon).", "r²SCAN relaxation of the defect in the dipole's cell, with a search for lower electronic states, in our DFT code, 12 runs (560 atoms): 22 to 51 s each on one H100.", "relaxations with a learned potential, and not DFT, 6 runs (560 to 576 atoms): 6 to 8 s each on one shared H100.", "HSE06 single point of the defect in the dipole's cell, with a search for lower electronic states, in our DFT code (560 atoms): 40 s on one H100.", "HSE06 single point of the host alone in the dipole's cell, with a search for lower electronic states, in our DFT code (560 atoms): 32 s on one H100.", "r²SCAN relaxation of carriers that the clean core traps, in the dipole's cell, with a search for lower electronic states, in our DFT code, 2 runs (560 atoms): 290 to 336 s each on 16 vCPUs (AMD EPYC).", "dielectric-dependent r²SCAN hybrid single point of the defect in the dipole's cell, with a search for lower electronic states, in our DFT code (560 atoms): 50 s on one H100.", "dielectric-dependent r²SCAN hybrid single point of the host alone in the dipole's cell, with a search for lower electronic states, in our DFT code (560 atoms): 39 s on one H200.", "r²SCAN relaxation of the host alone in the perfect supercell, with a search for lower electronic states, in our DFT code (576 atoms): 245 s on 16 vCPUs (AMD EPYC).", "r²SCAN relaxation of the defect in the perfect supercell, with a search for lower electronic states, in our DFT code, 3 runs (576 atoms): 22 to 32 s each on one H100.", "HSE06 single point of the defect in the perfect supercell, with a search for lower electronic states, in our DFT code (576 atoms): 35 s on one H100.", "HSE06 single point of the host alone in the perfect supercell, with a search for lower electronic states, in our DFT code (576 atoms): 29 s on one H200.", "dielectric-dependent r²SCAN hybrid single point of the defect in the perfect supercell, with a search for lower electronic states, in our DFT code (576 atoms): 42 s on one H100.", "dielectric-dependent r²SCAN hybrid single point of the host alone in the perfect supercell, with a search for lower electronic states, in our DFT code (576 atoms): 36 s on one H200."]}